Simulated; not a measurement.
{"material": "amorphous Tb₀.₉Ta₀.₁O₁.₃₇N₀.₁₅ on GaN", "family": "amorphous insulators on GaN and silicon carbide", "design": {"channel": "GaN", "host": "Tb", "guest": "Ta", "share": 0.1, "nitrogen": 0.1}, "what": "one periodic stack of amorphous Tb₀.₉Ta₀.₁O₁.₃₇N₀.₁₅ and GaN(0001), with two interfaces", "formula": "Ga120Ta4Tb37H18N127O64", "method": "Quenched from the melt with the learned potential PET-MAD, and partly relaxed in r²SCAN (our DFT code) with the channel's inner planes held. The barriers use this stack's line-up, HSE06 edges for the channel, and dielectric-dependent PBE0 edges for the vibrating glass. The channel is two mirrored halves, whose backs are capped with hydrogen and face each other across a gap.", "check_against_measurements": {"summary": "Barriers for holes were compared with 18 photoemission values from three groups, mostly of simple oxides on GaN. A change of insulator within one group's values was 0.63 eV off, against 1.03 eV for predicting no change, but among the metal oxides alone it was hardly better than predicting no change. Barriers for electrons failed the same check (1.6 eV off, no better than no change), and oxynitrides, the interface's own dipole and the other properties are unchecked.", "properties": {"barrier for holes": {"bar": "missed, with an error in a change of 0.63 eV, where 0.5 was allowed and predicting no change gives 1.03", "least_change_taken_as_resolved": "0.65 eV"}}, "failed": {"barrier for electrons": "an error in a change of 1.63 eV, against a bar of 0.50 and 1.60 for predicting no change"}}, "known_limit": "Against 12 measured cases on GaN and SiC, ten of this method's conduction edges were within about 0.8 eV, as often high as low. MgO's was about 3 eV too low, and that of an oxide of Al and Ti 1.5 eV too high. So a change in the barrier for electrons between insulators was no better than predicting none. Where our DFT code holds a lanthanide's 4f shell in the core, it uses pslibrary's PAW files with an added f projector. That projector was set by agreement with VASP, so a repeat in VASP isn't wholly independent.", "caveats": ["The learned potential treated Tb as Y. DFT has Tb with its 4f shell in the core, so the edges leave out any 4f levels.", "By our own rule, a cell is partly crystallised if its cations' strongest Bragg peak is over half a perfect crystal's. Glassy ones have 0.15 to 0.4 of it, and some lie between.", "The hybrid's gaps of these glasses can miss those of real films by about 2 eV either way. Silica's is 9.9 eV against a measured 8.9 (Afanas'ev and Stesmans, 2000), and MgO's barriers on GaN are 2.3 eV for holes and 0.1 for electrons, against a measured 1.2 and 2.8 (Supardan and colleagues, 2019)."], "quench_ps": 13.8, "partly_crystallised": false, "strongest_bragg_peak_of_the_cations": 0.384, "barriers_ev": {"electrons": 1.267, "holes": 0.25}, "r2scan_gap_at_one_k_point_ev": 1.769, "largest_force_left_ev_angstrom": 0.182, "structure_from_learned_potential": {"lattice_angstrom": [[9.567, 5.524, 0.0], [-9.567, 5.524, 0.0], [0.0, 0.0, 48.162]], "sites_fractional": [["Ga", 0.9917, 0.4979, 0.5827], ["Ga", 0.164, 0.8372, 0.5851], ["Ga", 0.9999, 0.9997, 0.5798], ["Ga", 0.1653, 0.3332, 0.5824], ["Ga", 0.3291, 0.6635, 0.583], ["Ga", 0.3341, 0.1668, 0.5873], ["Ga", 0.505, 0.503, 0.5847], ["Ga", 0.665, 0.834, 0.58], ["Ga", 0.5012, 0.0017, 0.5828], ["Ga", 0.6637, 0.3298, 0.5839], ["Ga", 0.8312, 0.669, 0.582], ["Ga", 0.8329, 0.1645, 0.5801], ["N", 0.1625, 0.6676, 0.5706], ["N", 0.3321, 0.0018, 0.5712], ["N", 0.1708, 0.1689, 0.5698], ["N", 0.334, 0.4989, 0.5705], ["N", 0.4952, 0.8312, 0.5691], ["N", 0.4974, 0.3315, 0.571], ["N", 0.6652, 0.6668, 0.5686], ["N", 0.8323, 0.9983, 0.5674], ["N", 0.667, 0.1671, 0.5687], ["N", 0.827, 0.4996, 0.5693], ["N", 0.9993, 0.832, 0.569], ["N", 0.0006, 0.3357, 0.5692], ["Ga", 0.1661, 0.6673, 0.5295], ["Ga", 0.3328, 0.0008, 0.5298], ["Ga", 0.169, 0.1677, 0.529], ["Ga", 0.3341, 0.5001, 0.5293], ["Ga", 0.4988, 0.8331, 0.5286], ["Ga", 0.4991, 0.3325, 0.53], ["Ga", 0.6662, 0.6658, 0.5284], ["Ga", 0.8332, 0.9997, 0.5275], ["Ga", 0.6663, 0.167, 0.5285], ["Ga", 0.832, 0.4995, 0.5289], ["Ga", 0.0003, 0.8325, 0.5285], ["Ga", 0.0007, 0.3343, 0.5285], ["N", 0.0, 0.5, 0.5153], ["N", 0.1667, 0.8333, 0.5153], ["N", 0.0, 0.0, 0.5153], ["N", 0.1667, 0.3333, 0.5153], ["N", 0.3333, 0.6667, 0.5153], ["N", 0.3333, 0.1667, 0.5153], ["N", 0.5, 0.5, 0.5153], ["N", 0.6667, 0.8333, 0.5153], ["N", 0.5, 0.0, 0.5153], ["N", 0.6667, 0.3333, 0.5153], ["N", 0.8333, 0.6667, 0.5153], ["N", 0.8333, 0.1667, 0.5153], ["Ga", 0.0, 0.5, 0.4747], ["Ga", 0.1667, 0.8333, 0.4747], ["Ga", 0.0, 0.0, 0.4747], ["Ga", 0.1667, 0.3333, 0.4747], ["Ga", 0.3333, 0.6667, 0.4747], ["Ga", 0.3333, 0.1667, 0.4747], ["Ga", 0.5, 0.5, 0.4747], ["Ga", 0.6667, 0.8333, 0.4747], ["Ga", 0.5, 0.0, 0.4747], ["Ga", 0.6667, 0.3333, 0.4747], ["Ga", 0.8333, 0.6667, 0.4747], ["Ga", 0.8333, 0.1667, 0.4747], ["N", 0.1667, 0.6667, 0.4614], ["N", 0.3333, 1.0, 0.4614], ["N", 0.1667, 0.1667, 0.4614], ["N", 0.3333, 0.5, 0.4614], ["N", 0.5, 0.8333, 0.4614], ["N", 0.5, 0.3333, 0.4614], ["N", 0.6667, 0.6667, 0.4614], ["N", 0.8333, 1.0, 0.4614], ["N", 0.6667, 0.1667, 0.4614], ["N", 0.8333, 0.5, 0.4614], ["N", 0.0, 0.8333, 0.4614], ["N", 1.0, 0.3333, 0.4614], ["Ga", 0.1667, 0.6667, 0.4208], ["Ga", 0.3333, 1.0, 0.4208], ["Ga", 0.1667, 0.1667, 0.4208], ["Ga", 0.3333, 0.5, 0.4208], ["Ga", 0.5, 0.8333, 0.4208], ["Ga", 0.5, 0.3333, 0.4208], ["Ga", 0.6667, 0.6667, 0.4208], ["Ga", 0.8333, 1.0, 0.4208], ["Ga", 0.6667, 0.1667, 0.4208], ["Ga", 0.8333, 0.5, 0.4208], ["Ga", 0.0, 0.8333, 0.4208], ["Ga", 1.0, 0.3333, 0.4208], ["N", 0.0, 0.5, 0.4075], ["N", 0.1667, 0.8333, 0.4075], ["N", 0.0, 0.0, 0.4075], ["N", 0.1667, 0.3333, 0.4075], ["N", 0.3333, 0.6667, 0.4075], ["N", 0.3333, 0.1667, 0.4075], ["N", 0.5, 0.5, 0.4075], ["N", 0.6667, 0.8333, 0.4075], ["N", 0.5, 0.0, 0.4075], ["N", 0.6667, 0.3333, 0.4075], ["N", 0.8333, 0.6667, 0.4075], ["N", 0.8333, 0.1667, 0.4075], ["Ga", 0.0, 0.5, 0.3669], ["Ga", 0.1667, 0.8333, 0.3669], ["Ga", 0.0, 0.0, 0.3669], ["Ga", 0.1667, 0.3333, 0.3669], ["Ga", 0.3333, 0.6667, 0.3669], ["Ga", 0.3333, 0.1667, 0.3669], ["Ga", 0.5, 0.5, 0.3669], ["Ga", 0.6667, 0.8333, 0.3669], ["Ga", 0.5, 0.0, 0.3669], ["Ga", 0.6667, 0.3333, 0.3669], ["Ga", 0.8333, 0.6667, 0.3669], ["Ga", 0.8333, 0.1667, 0.3669], ["N", 0.1667, 0.6667, 0.3536], ["N", 0.3333, 1.0, 0.3536], ["N", 0.1667, 0.1667, 0.3536], ["N", 0.3333, 0.5, 0.3536], ["N", 0.5, 0.8333, 0.3536], ["N", 0.5, 0.3333, 0.3536], ["N", 0.6667, 0.6667, 0.3536], ["N", 0.8333, 1.0, 0.3536], ["N", 0.6667, 0.1667, 0.3536], ["N", 0.8333, 0.5, 0.3536], ["N", 0.0, 0.8333, 0.3536], ["N", 1.0, 0.3333, 0.3536], ["H", 0.3333, 1.0, 0.3324], ["H", 0.1667, 0.1667, 0.3324], ["H", 0.3333, 0.5, 0.3324], ["H", 0.5, 0.8333, 0.3324], ["H", 0.6667, 0.6667, 0.3324], ["H", 0.6667, 0.1667, 0.3324], ["H", 0.8333, 0.5, 0.3324], ["H", 0.0, 0.8333, 0.3324], ["H", 1.0, 0.3333, 0.3324], ["Ga", 0.9968, 0.4955, 0.0075], ["Ga", 0.1644, 0.8321, 0.0016], ["Ga", 0.0053, 0.0024, 0.9978], ["Ga", 0.174, 0.3384, 0.9982], ["Ga", 0.3347, 0.6728, 0.9988], ["Ga", 0.3554, 0.1676, 0.9982], ["Ga", 0.502, 0.5025, 0.0008], ["Ga", 0.6641, 0.8301, 0.9971], ["Ga", 0.5037, 0.0181, 0.9998], ["Ga", 0.6493, 0.3132, 0.0004], ["Ga", 0.8348, 0.6664, 0.0009], ["Ga", 0.8309, 0.1656, 0.9949], ["N", 0.1641, 0.6641, 0.0138], ["N", 0.329, 0.9946, 0.0147], ["N", 0.1783, 0.1702, 0.01], ["N", 0.3358, 0.5068, 0.0131], ["N", 0.5018, 0.8422, 0.0113], ["N", 0.5012, 0.3391, 0.0151], ["N", 0.6692, 0.669, 0.0134], ["N", 0.8353, 0.0013, 0.0107], ["N", 0.6771, 0.1668, 0.0151], ["N", 0.8249, 0.4904, 0.0122], ["N", 0.9994, 0.834, 0.0141], ["N", 0.0006, 0.3287, 0.0122], ["Ga", 0.1687, 0.6682, 0.0548], ["Ga", 0.3334, 0.0001, 0.0544], ["Ga", 0.1689, 0.1668, 0.0522], ["Ga", 0.3335, 0.5008, 0.0535], ["Ga", 0.5013, 0.8355, 0.0527], ["Ga", 0.4995, 0.3338, 0.0546], ["Ga", 0.6666, 0.6676, 0.0537], ["Ga", 0.8332, 0.0002, 0.052], ["Ga", 0.6687, 0.1663, 0.0544], ["Ga", 0.8298, 0.4984, 0.0543], ["Ga", 0.0001, 0.8344, 0.054], ["Ga", 0.9993, 0.3292, 0.0538], ["N", 0.0, 0.5, 0.0672], ["N", 0.1667, 0.8333, 0.0672], ["N", 0.0, 0.0, 0.0672], ["N", 0.1667, 0.3333, 0.0672], ["N", 0.3333, 0.6667, 0.0672], ["N", 0.3333, 0.1667, 0.0672], ["N", 0.5, 0.5, 0.0672], ["N", 0.6667, 0.8333, 0.0672], ["N", 0.5, 0.0, 0.0672], ["N", 0.6667, 0.3333, 0.0672], ["N", 0.8333, 0.6667, 0.0672], ["N", 0.8333, 0.1667, 0.0672], ["Ga", 0.0, 0.5, 0.1078], ["Ga", 0.1667, 0.8333, 0.1078], ["Ga", 0.0, 0.0, 0.1078], ["Ga", 0.1667, 0.3333, 0.1078], ["Ga", 0.3333, 0.6667, 0.1078], ["Ga", 0.3333, 0.1667, 0.1078], ["Ga", 0.5, 0.5, 0.1078], ["Ga", 0.6667, 0.8333, 0.1078], ["Ga", 0.5, 0.0, 0.1078], ["Ga", 0.6667, 0.3333, 0.1078], ["Ga", 0.8333, 0.6667, 0.1078], ["Ga", 0.8333, 0.1667, 0.1078], ["N", 0.1667, 0.6667, 0.1211], ["N", 0.3333, 1.0, 0.1211], ["N", 0.1667, 0.1667, 0.1211], ["N", 0.3333, 0.5, 0.1211], ["N", 0.5, 0.8333, 0.1211], ["N", 0.5, 0.3333, 0.1211], ["N", 0.6667, 0.6667, 0.1211], ["N", 0.8333, 1.0, 0.1211], ["N", 0.6667, 0.1667, 0.1211], ["N", 0.8333, 0.5, 0.1211], ["N", 0.0, 0.8333, 0.1211], ["N", 1.0, 0.3333, 0.1211], ["Ga", 0.1667, 0.6667, 0.1618], ["Ga", 0.3333, 1.0, 0.1618], ["Ga", 0.1667, 0.1667, 0.1618], ["Ga", 0.3333, 0.5, 0.1618], ["Ga", 0.5, 0.8333, 0.1618], ["Ga", 0.5, 0.3333, 0.1618], ["Ga", 0.6667, 0.6667, 0.1618], ["Ga", 0.8333, 1.0, 0.1618], ["Ga", 0.6667, 0.1667, 0.1618], ["Ga", 0.8333, 0.5, 0.1618], ["Ga", 0.0, 0.8333, 0.1618], ["Ga", 1.0, 0.3333, 0.1618], ["N", 0.0, 0.5, 0.1751], ["N", 0.1667, 0.8333, 0.1751], ["N", 0.0, 0.0, 0.1751], ["N", 0.1667, 0.3333, 0.1751], ["N", 0.3333, 0.6667, 0.1751], ["N", 0.3333, 0.1667, 0.1751], ["N", 0.5, 0.5, 0.1751], ["N", 0.6667, 0.8333, 0.1751], ["N", 0.5, 0.0, 0.1751], ["N", 0.6667, 0.3333, 0.1751], ["N", 0.8333, 0.6667, 0.1751], ["N", 0.8333, 0.1667, 0.1751], ["Ga", 0.0, 0.5, 0.2157], ["Ga", 0.1667, 0.8333, 0.2157], ["Ga", 0.0, 0.0, 0.2157], ["Ga", 0.1667, 0.3333, 0.2157], ["Ga", 0.3333, 0.6667, 0.2157], ["Ga", 0.3333, 0.1667, 0.2157], ["Ga", 0.5, 0.5, 0.2157], ["Ga", 0.6667, 0.8333, 0.2157], ["Ga", 0.5, 0.0, 0.2157], ["Ga", 0.6667, 0.3333, 0.2157], ["Ga", 0.8333, 0.6667, 0.2157], ["Ga", 0.8333, 0.1667, 0.2157], ["N", 0.1667, 0.6667, 0.229], ["N", 0.3333, 1.0, 0.229], ["N", 0.1667, 0.1667, 0.229], ["N", 0.3333, 0.5, 0.229], ["N", 0.5, 0.8333, 0.229], ["N", 0.5, 0.3333, 0.229], ["N", 0.6667, 0.6667, 0.229], ["N", 0.8333, 1.0, 0.229], ["N", 0.6667, 0.1667, 0.229], ["N", 0.8333, 0.5, 0.229], ["N", 0.0, 0.8333, 0.229], ["N", 1.0, 0.3333, 0.229], ["H", 0.3333, 1.0, 0.2502], ["H", 0.1667, 0.1667, 0.2502], ["H", 0.3333, 0.5, 0.2502], ["H", 0.5, 0.8333, 0.2502], ["H", 0.6667, 0.6667, 0.2502], ["H", 0.6667, 0.1667, 0.2502], ["H", 0.8333, 0.5, 0.2502], ["H", 0.0, 0.8333, 0.2502], ["H", 1.0, 0.3333, 0.2502], ["O", 0.5225, 0.513, 0.6228], ["Tb", 0.6386, 0.909, 0.7553], ["O", 0.6632, 0.8283, 0.6186], ["Tb", 0.3556, 0.3619, 0.6469], ["O", 0.0375, 0.5388, 0.8524], ["Tb", 0.144, 0.6606, 0.6426], ["O", 0.4758, 0.4818, 0.9039], ["O", 0.9984, 0.7493, 0.757], ["O", 0.4749, 0.0183, 0.9072], ["O", 0.2296, 0.6811, 0.8028], ["O", 0.7118, 0.1043, 0.8476], ["O", 0.9334, 0.4901, 0.7348], ["Tb", 0.5474, 0.3104, 0.7059], ["O", 0.2727, 0.4627, 0.8467], ["O", 0.3328, 0.1713, 0.627], ["O", 0.1427, 0.8955, 0.9084], ["Tb", 0.1099, 0.0797, 0.8198], ["Tb", 0.4863, 0.829, 0.6447], ["O", 0.0842, 0.5911, 0.914], ["O", 0.9661, 0.5005, 0.6206], ["O", 0.9901, 0.5662, 0.6781], ["Tb", 0.9222, 0.6698, 0.7112], ["N", 0.8534, 0.7802, 0.9154], ["O", 0.953, 0.4921, 0.7955], ["O", 0.5491, 0.9913, 0.7897], ["Tb", 0.5909, 0.6422, 0.7087], ["O", 0.367, 0.1895, 0.8486], ["O", 0.8164, 0.1326, 0.7635], ["Tb", 0.9632, 0.8825, 0.8763], ["O", 0.9102, 0.1989, 0.6692], ["O", 0.2655, 0.8187, 0.7412], ["N", 0.3777, 0.0913, 0.71], ["O", 0.6698, 0.3173, 0.622], ["Tb", 0.9184, 0.1772, 0.8656], ["Tb", 0.9299, 0.36, 0.6996], ["Tb", 0.697, 0.1602, 0.6474], ["O", 0.8615, 0.6637, 0.9632], ["O", 0.5018, 0.4941, 0.963], ["O", 0.0037, 0.0098, 0.6177], ["Tb", 0.4176, 0.9083, 0.7061], ["O", 0.7701, 0.6503, 0.6768], ["Ta", 0.0011, 0.1482, 0.6396], ["Tb", 0.6378, 0.1997, 0.9329], ["O", 0.9068, 0.8874, 0.8218], ["O", 0.1402, 0.415, 0.7699], ["O", 0.1846, 0.3966, 0.9034], ["O", 0.6505, 0.8018, 0.9592], ["Tb", 0.5749, 0.9228, 0.8762], ["O", 0.3287, 0.6865, 0.961], ["Tb", 0.3067, 0.0021, 0.8733], ["Tb", 0.7993, 0.4975, 0.6465], ["Tb", 0.9577, 0.0279, 0.7017], ["O", 0.0936, 0.1188, 0.8673], ["O", 0.6411, 0.2824, 0.7947], ["Tb", 0.2212, 0.577, 0.8781], ["O", 0.6423, 0.7851, 0.7893], ["O", 0.1258, 0.885, 0.8468], ["O", 0.1521, 0.315, 0.6228], ["Ta", 0.0164, 0.2194, 0.7605], ["O", 0.1542, 0.8432, 0.6239], ["O", 0.8207, 0.6806, 0.6213], ["N", 0.9879, 0.2128, 0.8168], ["O", 0.8583, 0.9334, 0.6617], ["Tb", 0.4486, 0.8014, 0.8136], ["N", 0.9981, 0.9817, 0.9585], ["O", 0.7959, 0.9831, 0.8903], ["N", 0.0216, 0.2364, 0.7225], ["O", 0.7897, 0.6278, 0.7986], ["O", 0.2641, 0.0592, 0.7892], ["Tb", 0.1273, 0.6213, 0.761], ["O", 0.1621, 0.8288, 0.9633], ["Tb", 0.1156, 0.4449, 0.8151], ["O", 0.5934, 0.9913, 0.6769], ["O", 0.3144, 0.6553, 0.6216], ["Tb", 0.8678, 0.8274, 0.7732], ["Tb", 0.0125, 0.365, 0.9332], ["O", 0.2983, 0.8303, 0.6692], ["Tb", 0.3131, 0.3356, 0.8747], ["N", 0.816, 0.1766, 0.955], ["Ta", 0.0027, 0.831, 0.9416], ["Tb", 0.776, 0.4691, 0.7708], ["Tb", 0.6707, 0.5752, 0.9322], ["Tb", 0.9987, 0.6788, 0.8246], ["O", 0.4157, 0.933, 0.8454], ["O", 0.3919, 0.7289, 0.9024], ["O", 0.5267, 0.0068, 0.6203], ["Tb", 0.2087, 0.9783, 0.7437], ["O", 0.4978, 0.7653, 0.7258], ["O", 0.459, 0.4231, 0.6877], ["O", 0.7211, 0.4162, 0.9202], ["O", 0.1336, 0.1477, 0.6673], ["O", 0.0432, 0.0592, 0.766], ["Tb", 0.8093, 0.9671, 0.9365], ["Ta", 0.737, 0.7584, 0.6464], ["Tb", 0.8902, 0.5114, 0.8885], ["O", 0.8454, 0.6544, 0.8586], ["O", 0.6827, 0.5166, 0.7318], ["Tb", 0.7644, 0.1769, 0.8056], ["O", 0.0646, 0.9026, 0.7027], ["N", 0.5086, 0.1676, 0.9728], ["Tb", 0.7018, 0.7067, 0.8297], ["O", 0.5525, 0.7596, 0.8475], ["O", 0.5735, 0.7129, 0.6675], ["O", 0.7888, 0.8523, 0.7316], ["O", 0.8787, 0.3059, 0.8959], ["Tb", 0.3616, 0.5316, 0.9366], ["Tb", 0.4466, 0.1123, 0.8112], ["Tb", 0.2898, 0.8084, 0.9307], ["O", 0.1744, 0.376, 0.961], ["O", 0.8511, 0.1529, 0.618], ["O", 0.7238, 0.3228, 0.6812], ["Tb", 0.2247, 0.9986, 0.6601]]}, "structure_after_r2scan": {"lattice_angstrom": [[9.567, 5.524, 0.0], [-9.567, 5.524, 0.0], [0.0, 0.0, 48.162]], "sites_fractional": [["Ga", 0.9905, 0.4966, 0.5828], ["Ga", 0.1621, 0.8316, 0.5822], ["Ga", 0.0013, 0.9989, 0.5809], ["Ga", 0.1649, 0.3327, 0.5825], ["Ga", 0.3296, 0.6619, 0.5827], ["Ga", 0.3344, 0.1668, 0.5855], ["Ga", 0.5033, 0.5009, 0.5842], ["Ga", 0.6655, 0.8326, 0.5806], ["Ga", 0.502, 0.0012, 0.5823], ["Ga", 0.6639, 0.33, 0.5842], ["Ga", 0.83, 0.6684, 0.5824], ["Ga", 0.833, 0.1636, 0.5801], ["N", 0.1624, 0.6636, 0.5698], ["N", 0.3321, 1.0, 0.5705], ["N", 0.1693, 0.1681, 0.5696], ["N", 0.3331, 0.4973, 0.5701], ["N", 0.4963, 0.8304, 0.5692], ["N", 0.4984, 0.3309, 0.5704], ["N", 0.6647, 0.6659, 0.5687], ["N", 0.8338, 0.9973, 0.568], ["N", 0.6681, 0.1676, 0.5687], ["N", 0.8268, 0.5, 0.5695], ["N", 0.9969, 0.8314, 0.5686], ["N", 0.9999, 0.3347, 0.5693], ["Ga", 0.1661, 0.6662, 0.5291], ["Ga", 0.3333, 0.0008, 0.5294], ["Ga", 0.1682, 0.1675, 0.529], ["Ga", 0.3338, 0.4996, 0.5292], ["Ga", 0.4991, 0.8329, 0.5287], ["Ga", 0.4997, 0.3327, 0.5297], ["Ga", 0.6662, 0.6658, 0.5285], ["Ga", 0.8335, 0.9994, 0.5279], ["Ga", 0.6667, 0.1675, 0.5285], ["Ga", 0.8319, 0.4997, 0.529], ["Ga", 0.9992, 0.8326, 0.5284], ["Ga", 0.0007, 0.3343, 0.5286], ["N", 0.0, 0.5, 0.5153], ["N", 0.1667, 0.8333, 0.5153], ["N", 0.0, 0.0, 0.5153], ["N", 0.1667, 0.3333, 0.5153], ["N", 0.3333, 0.6667, 0.5153], ["N", 0.3333, 0.1667, 0.5153], ["N", 0.5, 0.5, 0.5153], ["N", 0.6667, 0.8333, 0.5153], ["N", 0.5, 0.0, 0.5153], ["N", 0.6667, 0.3333, 0.5153], ["N", 0.8333, 0.6667, 0.5153], ["N", 0.8333, 0.1667, 0.5153], ["Ga", 0.0, 0.5, 0.4747], ["Ga", 0.1667, 0.8333, 0.4747], ["Ga", 0.0, 0.0, 0.4747], ["Ga", 0.1667, 0.3333, 0.4747], ["Ga", 0.3333, 0.6667, 0.4747], ["Ga", 0.3333, 0.1667, 0.4747], ["Ga", 0.5, 0.5, 0.4747], ["Ga", 0.6667, 0.8333, 0.4747], ["Ga", 0.5, 0.0, 0.4747], ["Ga", 0.6667, 0.3333, 0.4747], ["Ga", 0.8333, 0.6667, 0.4747], ["Ga", 0.8333, 0.1667, 0.4747], ["N", 0.1667, 0.6667, 0.4614], ["N", 0.3333, 1.0, 0.4614], ["N", 0.1667, 0.1667, 0.4614], ["N", 0.3333, 0.5, 0.4614], ["N", 0.5, 0.8333, 0.4614], ["N", 0.5, 0.3333, 0.4614], ["N", 0.6667, 0.6667, 0.4614], ["N", 0.8333, 1.0, 0.4614], ["N", 0.6667, 0.1667, 0.4614], ["N", 0.8333, 0.5, 0.4614], ["N", 0.0, 0.8333, 0.4614], ["N", 1.0, 0.3333, 0.4614], ["Ga", 0.1667, 0.6667, 0.4208], ["Ga", 0.3333, 1.0, 0.4208], ["Ga", 0.1667, 0.1667, 0.4208], ["Ga", 0.3333, 0.5, 0.4208], ["Ga", 0.5, 0.8333, 0.4208], ["Ga", 0.5, 0.3333, 0.4208], ["Ga", 0.6667, 0.6667, 0.4208], ["Ga", 0.8333, 1.0, 0.4208], ["Ga", 0.6667, 0.1667, 0.4208], ["Ga", 0.8333, 0.5, 0.4208], ["Ga", 0.0, 0.8333, 0.4208], ["Ga", 1.0, 0.3333, 0.4208], ["N", 0.0, 0.5, 0.4075], ["N", 0.1667, 0.8333, 0.4075], ["N", 0.0, 0.0, 0.4075], ["N", 0.1667, 0.3333, 0.4075], ["N", 0.3333, 0.6667, 0.4075], ["N", 0.3333, 0.1667, 0.4075], ["N", 0.5, 0.5, 0.4075], ["N", 0.6667, 0.8333, 0.4075], ["N", 0.5, 0.0, 0.4075], ["N", 0.6667, 0.3333, 0.4075], ["N", 0.8333, 0.6667, 0.4075], ["N", 0.8333, 0.1667, 0.4075], ["Ga", 0.0, 0.5, 0.3669], ["Ga", 0.1667, 0.8333, 0.3669], ["Ga", 0.0, 0.0, 0.3669], ["Ga", 0.1667, 0.3333, 0.3669], ["Ga", 0.3333, 0.6667, 0.3669], ["Ga", 0.3333, 0.1667, 0.3669], ["Ga", 0.5, 0.5, 0.3669], ["Ga", 0.6667, 0.8333, 0.3669], ["Ga", 0.5, 0.0, 0.3669], ["Ga", 0.6667, 0.3333, 0.3669], ["Ga", 0.8333, 0.6667, 0.3669], ["Ga", 0.8333, 0.1667, 0.3669], ["N", 0.1667, 0.6667, 0.3536], ["N", 0.3333, 1.0, 0.3536], ["N", 0.1667, 0.1667, 0.3536], ["N", 0.3333, 0.5, 0.3536], ["N", 0.5, 0.8333, 0.3536], ["N", 0.5, 0.3333, 0.3536], ["N", 0.6667, 0.6667, 0.3536], ["N", 0.8333, 1.0, 0.3536], ["N", 0.6667, 0.1667, 0.3536], ["N", 0.8333, 0.5, 0.3536], ["N", 0.0, 0.8333, 0.3536], ["N", 1.0, 0.3333, 0.3536], ["H", 0.3333, 1.0, 0.3324], ["H", 0.1667, 0.1667, 0.3324], ["H", 0.3333, 0.5, 0.3324], ["H", 0.5, 0.8333, 0.3324], ["H", 0.6667, 0.6667, 0.3324], ["H", 0.6667, 0.1667, 0.3324], ["H", 0.8333, 0.5, 0.3324], ["H", 0.0, 0.8333, 0.3324], ["H", 1.0, 0.3333, 0.3324], ["Ga", 0.9973, 0.4965, 0.0076], ["Ga", 0.1652, 0.8331, 0.0018], ["Ga", 0.0051, 0.0026, 0.9978], ["Ga", 0.1751, 0.3398, 0.998], ["Ga", 0.3351, 0.6734, 0.9993], ["Ga", 0.3546, 0.168, 0.9983], ["Ga", 0.5037, 0.5027, 0.0008], ["Ga", 0.6642, 0.8309, 0.9975], ["Ga", 0.5039, 0.0184, 0.0], ["Ga", 0.6492, 0.3136, 0.0004], ["Ga", 0.8361, 0.6671, 0.0011], ["Ga", 0.8315, 0.1664, 0.9947], ["N", 0.1647, 0.6652, 0.014], ["N", 0.3301, 0.9959, 0.0148], ["N", 0.1781, 0.1708, 0.0101], ["N", 0.3375, 0.5075, 0.013], ["N", 0.5022, 0.8428, 0.0116], ["N", 0.5012, 0.3385, 0.0152], ["N", 0.6705, 0.6698, 0.0133], ["N", 0.8354, 0.0017, 0.0108], ["N", 0.6772, 0.1674, 0.0151], ["N", 0.8252, 0.4909, 0.0124], ["N", 0.0003, 0.8349, 0.0141], ["N", 0.0016, 0.3298, 0.0121], ["Ga", 0.1687, 0.6684, 0.0548], ["Ga", 0.3335, 0.0003, 0.0545], ["Ga", 0.169, 0.167, 0.0521], ["Ga", 0.3338, 0.5009, 0.0534], ["Ga", 0.5014, 0.8358, 0.0527], ["Ga", 0.4995, 0.3338, 0.0546], ["Ga", 0.6668, 0.6677, 0.0536], ["Ga", 0.8332, 0.0003, 0.052], ["Ga", 0.6687, 0.1664, 0.0543], ["Ga", 0.8296, 0.4983, 0.0543], ["Ga", 0.0001, 0.8346, 0.054], ["Ga", 0.9994, 0.3292, 0.0537], ["N", 0.0, 0.5, 0.0672], ["N", 0.1667, 0.8333, 0.0672], ["N", 0.0, 0.0, 0.0672], ["N", 0.1667, 0.3333, 0.0672], ["N", 0.3333, 0.6667, 0.0672], ["N", 0.3333, 0.1667, 0.0672], ["N", 0.5, 0.5, 0.0672], ["N", 0.6667, 0.8333, 0.0672], ["N", 0.5, 0.0, 0.0672], ["N", 0.6667, 0.3333, 0.0672], ["N", 0.8333, 0.6667, 0.0672], ["N", 0.8333, 0.1667, 0.0672], ["Ga", 0.0, 0.5, 0.1078], ["Ga", 0.1667, 0.8333, 0.1078], ["Ga", 0.0, 0.0, 0.1078], ["Ga", 0.1667, 0.3333, 0.1078], ["Ga", 0.3333, 0.6667, 0.1078], ["Ga", 0.3333, 0.1667, 0.1078], ["Ga", 0.5, 0.5, 0.1078], ["Ga", 0.6667, 0.8333, 0.1078], ["Ga", 0.5, 0.0, 0.1078], ["Ga", 0.6667, 0.3333, 0.1078], ["Ga", 0.8333, 0.6667, 0.1078], ["Ga", 0.8333, 0.1667, 0.1078], ["N", 0.1667, 0.6667, 0.1211], ["N", 0.3333, 1.0, 0.1211], ["N", 0.1667, 0.1667, 0.1211], ["N", 0.3333, 0.5, 0.1211], ["N", 0.5, 0.8333, 0.1211], ["N", 0.5, 0.3333, 0.1211], ["N", 0.6667, 0.6667, 0.1211], ["N", 0.8333, 1.0, 0.1211], ["N", 0.6667, 0.1667, 0.1211], ["N", 0.8333, 0.5, 0.1211], ["N", 0.0, 0.8333, 0.1211], ["N", 1.0, 0.3333, 0.1211], ["Ga", 0.1667, 0.6667, 0.1618], ["Ga", 0.3333, 1.0, 0.1618], ["Ga", 0.1667, 0.1667, 0.1618], ["Ga", 0.3333, 0.5, 0.1618], ["Ga", 0.5, 0.8333, 0.1618], ["Ga", 0.5, 0.3333, 0.1618], ["Ga", 0.6667, 0.6667, 0.1618], ["Ga", 0.8333, 1.0, 0.1618], ["Ga", 0.6667, 0.1667, 0.1618], ["Ga", 0.8333, 0.5, 0.1618], ["Ga", 0.0, 0.8333, 0.1618], ["Ga", 1.0, 0.3333, 0.1618], ["N", 0.0, 0.5, 0.1751], ["N", 0.1667, 0.8333, 0.1751], ["N", 0.0, 0.0, 0.1751], ["N", 0.1667, 0.3333, 0.1751], ["N", 0.3333, 0.6667, 0.1751], ["N", 0.3333, 0.1667, 0.1751], ["N", 0.5, 0.5, 0.1751], ["N", 0.6667, 0.8333, 0.1751], ["N", 0.5, 0.0, 0.1751], ["N", 0.6667, 0.3333, 0.1751], ["N", 0.8333, 0.6667, 0.1751], ["N", 0.8333, 0.1667, 0.1751], ["Ga", 0.0, 0.5, 0.2157], ["Ga", 0.1667, 0.8333, 0.2157], ["Ga", 0.0, 0.0, 0.2157], ["Ga", 0.1667, 0.3333, 0.2157], ["Ga", 0.3333, 0.6667, 0.2157], ["Ga", 0.3333, 0.1667, 0.2157], ["Ga", 0.5, 0.5, 0.2157], ["Ga", 0.6667, 0.8333, 0.2157], ["Ga", 0.5, 0.0, 0.2157], ["Ga", 0.6667, 0.3333, 0.2157], ["Ga", 0.8333, 0.6667, 0.2157], ["Ga", 0.8333, 0.1667, 0.2157], ["N", 0.1667, 0.6667, 0.229], ["N", 0.3333, 1.0, 0.229], ["N", 0.1667, 0.1667, 0.229], ["N", 0.3333, 0.5, 0.229], ["N", 0.5, 0.8333, 0.229], ["N", 0.5, 0.3333, 0.229], ["N", 0.6667, 0.6667, 0.229], ["N", 0.8333, 1.0, 0.229], ["N", 0.6667, 0.1667, 0.229], ["N", 0.8333, 0.5, 0.229], ["N", 0.0, 0.8333, 0.229], ["N", 1.0, 0.3333, 0.229], ["H", 0.3333, 1.0, 0.2502], ["H", 0.1667, 0.1667, 0.2502], ["H", 0.3333, 0.5, 0.2502], ["H", 0.5, 0.8333, 0.2502], ["H", 0.6667, 0.6667, 0.2502], ["H", 0.6667, 0.1667, 0.2502], ["H", 0.8333, 0.5, 0.2502], ["H", 0.0, 0.8333, 0.2502], ["H", 1.0, 0.3333, 0.2502], ["O", 0.5155, 0.5061, 0.622], ["Tb", 0.6325, 0.9176, 0.7552], ["O", 0.6663, 0.8285, 0.6191], ["Tb", 0.3561, 0.3571, 0.6475], ["O", 0.0537, 0.5571, 0.8517], ["Tb", 0.1455, 0.6568, 0.6424], ["O", 0.4844, 0.4828, 0.9038], ["O", 0.99, 0.7442, 0.7618], ["O", 0.4752, 0.0184, 0.9075], ["O", 0.2292, 0.6891, 0.801], ["O", 0.7126, 0.1032, 0.8464], ["O", 0.9218, 0.486, 0.7359], ["Tb", 0.5548, 0.3126, 0.7095], ["O", 0.2761, 0.4609, 0.8467], ["O", 0.3309, 0.1677, 0.6249], ["O", 0.1414, 0.8959, 0.9087], ["Tb", 0.1151, 0.0808, 0.8206], ["Tb", 0.4876, 0.8298, 0.6443], ["O", 0.0937, 0.597, 0.9139], ["O", 0.9631, 0.4989, 0.6205], ["O", 0.9947, 0.5646, 0.6784], ["Tb", 0.9562, 0.6894, 0.7124], ["N", 0.8542, 0.7804, 0.9162], ["O", 0.9472, 0.4848, 0.7962], ["O", 0.5488, 0.9976, 0.7901], ["Tb", 0.5926, 0.6454, 0.7103], ["O", 0.3687, 0.1911, 0.8486], ["O", 0.8169, 0.137, 0.7633], ["Tb", 0.9635, 0.8856, 0.8768], ["O", 0.9111, 0.2009, 0.6696], ["O", 0.1964, 0.7775, 0.7293], ["N", 0.4083, 0.0933, 0.7227], ["O", 0.6689, 0.319, 0.6223], ["Tb", 0.9198, 0.1747, 0.8643], ["Tb", 0.9271, 0.3613, 0.701], ["Tb", 0.6975, 0.1611, 0.6477], ["O", 0.868, 0.6638, 0.9635], ["O", 0.5078, 0.4922, 0.9631], ["O", 0.0207, 0.0113, 0.6194], ["Tb", 0.4016, 0.9027, 0.7054], ["O", 0.7856, 0.664, 0.678], ["Ta", 0.0013, 0.1504, 0.6405], ["Tb", 0.6366, 0.1982, 0.934], ["O", 0.9039, 0.8932, 0.8229], ["O", 0.1483, 0.4195, 0.7703], ["O", 0.1971, 0.4058, 0.904], ["O", 0.6479, 0.8032, 0.9595], ["Tb", 0.5758, 0.9241, 0.8766], ["O", 0.3287, 0.6883, 0.9615], ["Tb", 0.3076, 0.0051, 0.8738], ["Tb", 0.7999, 0.499, 0.6478], ["Tb", 0.9544, 0.0341, 0.7035], ["O", 0.0987, 0.1238, 0.8675], ["O", 0.6377, 0.2897, 0.7955], ["Tb", 0.2347, 0.5837, 0.8778], ["O", 0.639, 0.7926, 0.7899], ["O", 0.1282, 0.8936, 0.8463], ["O", 0.1512, 0.3149, 0.6225], ["Ta", 0.0184, 0.2225, 0.7623], ["O", 0.1368, 0.823, 0.6201], ["O", 0.8168, 0.6801, 0.6216], ["N", 0.9918, 0.2169, 0.8139], ["O", 0.8641, 0.9422, 0.6616], ["Tb", 0.4495, 0.8043, 0.8136], ["N", 0.9974, 0.9833, 0.9585], ["O", 0.7993, 0.9791, 0.8888], ["N", 0.0255, 0.245, 0.7241], ["O", 0.7816, 0.6318, 0.8], ["O", 0.2583, 0.0519, 0.7908], ["Tb", 0.1206, 0.6112, 0.7606], ["O", 0.1645, 0.8331, 0.9636], ["Tb", 0.1206, 0.45, 0.8153], ["O", 0.5867, 0.9892, 0.6768], ["O", 0.316, 0.6531, 0.6212], ["Tb", 0.8609, 0.8335, 0.7745], ["Tb", 0.0189, 0.372, 0.9327], ["O", 0.2911, 0.85, 0.6656], ["Tb", 0.3169, 0.3363, 0.8752], ["N", 0.8175, 0.1778, 0.9547], ["Ta", 0.0042, 0.8327, 0.9422], ["Tb", 0.7709, 0.4768, 0.7716], ["Tb", 0.6759, 0.5705, 0.9318], ["Tb", 0.0041, 0.6881, 0.8232], ["O", 0.4151, 0.933, 0.846], ["O", 0.402, 0.732, 0.9038], ["O", 0.5312, 0.0076, 0.6195], ["Tb", 0.2059, 0.9796, 0.7457], ["O", 0.4843, 0.7651, 0.7266], ["O", 0.4656, 0.419, 0.6879], ["O", 0.7347, 0.4162, 0.9202], ["O", 0.1379, 0.1562, 0.6671], ["O", 0.0442, 0.0613, 0.7653], ["Tb", 0.8087, 0.9659, 0.9364], ["Ta", 0.7424, 0.763, 0.6478], ["Tb", 0.902, 0.519, 0.8876], ["O", 0.8516, 0.6595, 0.8585], ["O", 0.6717, 0.5178, 0.7338], ["Tb", 0.7677, 0.1905, 0.8049], ["O", 0.068, 0.9214, 0.7055], ["N", 0.5068, 0.1674, 0.9727], ["Tb", 0.7012, 0.7092, 0.832], ["O", 0.5409, 0.7541, 0.8485], ["O", 0.5756, 0.7113, 0.6678], ["O", 0.78, 0.8562, 0.732], ["O", 0.9007, 0.3171, 0.893], ["Tb", 0.3705, 0.5381, 0.9372], ["Tb", 0.4476, 0.1135, 0.8117], ["Tb", 0.2931, 0.8114, 0.9309], ["O", 0.1791, 0.3784, 0.9609], ["O", 0.8526, 0.1492, 0.6179], ["O", 0.723, 0.3225, 0.6816], ["Tb", 0.1924, 0.9875, 0.6508]]}, "definitions": "The barrier for holes is the channel's valence edge less the insulator's, and that for electrons is the insulator's conduction edge less the channel's. By our own rule, the glass's valence edge passes over one filled level for every 20 anions, which in oxides usually puts it 0.2 to 0.7 eV under the highest, and with nitrogen can put it further. Its conduction edge passes over up to as many empty levels that are spread over fewer than ten atoms.", "run_times": ["r²SCAN and HSE06 on the channel's crystal in our DFT code (4 atoms): 11 s on 16 vCPUs (Intel Xeon).", "melt, quench and vibrations of the glass with PET-MAD, 6 runs (101 atoms): 936 to 1,481 s each on 4 vCPUs (AMD EPYC, Intel Xeon).", "r²SCAN relaxation of the glass in our DFT code, 6 runs (101 atoms): 205 to 539 s each on 16 vCPUs (AMD EPYC, Intel Xeon).", "levels of the glass in our DFT code, once with HSE06 and twice with dielectric-dependent PBE0, 6 runs (101 atoms): 246 to 624 s each on 16 vCPUs (AMD EPYC, Intel Xeon).", "melt and quench of the insulator on the channel with PET-MAD, 10 runs (280 atoms): 684 to 1,571 s each on 16 vCPUs (AMD EPYC, Intel Xeon).", "r²SCAN relaxation of the stack in our DFT code, 10 runs (370 atoms): 398 to 1,507 s each on 16 vCPUs (AMD EPYC, Intel Xeon)."]}